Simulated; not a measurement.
{"formula": "SiAs4Se8", "space_group": "F-43m", "property": "point defect", "of": {"defect": "Nd on As's site"}, "method": {"name": "r²SCAN+rVV10 supercell at one k-point, searched from several starting structures in PBEsol, corrected for its size, and set against HSE06's band edges, with the 4f electrons of Nd held in the core, as many as Nd³⁺ has", "program": "VASP 6.6.1, with our DFT code for the band edges and the permittivity, and pydefect 0.10.1 for the correction", "known_error": "This sort of defect wasn't checked systematically, but donors' levels deeper than 0.1 eV were 0.4 eV from measured ones on average, and anion vacancies' 0.6 eV; any level at which the 4f shell of Nd gains or loses an electron is missing, and so is any charge that needs one; formation energies were 0.5 eV off for Schottky and Frenkel pairs, nearly all in halides, and a like calculation of neutral oxygen vacancies was 0.8 eV off."}, "notes": ["Charges from +2 to −2 were calculated, in a supercell of 52 atoms whose images lie 10.9 Å apart. There, at one mean-value k-point, away from Γ, VASP relaxed 15 defect structures with PBEsol, and then, with r²SCAN+rVV10, the best at each charge that the defect held. A relaxation stops, often at its first step in the second functional, once it is predicted to gain under 4 meV more in the first or 8 meV in the second, and that gain is counted. One that runs out of steps may have up to 50 meV left. The size correction (after Kumagai and Oba) uses a static permittivity of 28.", "The 4f electrons of Nd are held in the core, so any band edge, level or trapping that they would bring is left out.", "An electron that might trap itself beside it wasn't sought. Only the nearest neighbours are listed, so longer bonds may be left out."], "caution": "Some of these results are doubtful; see the notes after them.", "structure": {"cell": {"a": 10.911}, "sites": [["Si", "4a", 0, 0, 0], ["As", "16e", 0.3853, 0.3853, 0.3853], ["Se", "16e", 0.1207, 0.1207, 0.1207], ["Se", "16e", 0.6193, 0.6193, 0.6193]], "relaxed_in": "r²SCAN+rVV10", "starting_structure": "a calculated one from the Open Quantum Materials Database"}, "values": {"host_band_gap_eV": 1.03, "stable_charges": [0], "transition_levels": [], "formation_energy_with_fermi_level_at_valence_band_top_eV": {"0": 0.71}, "formation_energy_with_fermi_level_in_mid_gap_eV": 0.71, "growth_for_these_energies": {"favours_the_defect": "most", "chemical_potentials_from_elements_at_0_K_eV": {"Nd": -5.31, "As": 0.0}, "in_equilibrium_with": ["the phases into which the crystal would decompose, in its place", "elemental As", "solid As₂Se₃ from the Materials Project", "solid Nd₁₀Se₁₉ from the Materials Project"]}}, "ground_state": {"method": "r²SCAN+rVV10", "program": "our DFT code", "energy_above_hull_meV_per_atom": 49, "magnetic_order": "none"}, "notes_on_the_results": {"notes": ["Aligned by the mean electrostatic potential, HSE06's valence-band top lies 0.15 eV below r²SCAN+rVV10's, and its conduction-band bottom 0.18 eV above r²SCAN+rVV10's, whose gap is 0.69 eV with the supercell's settings. Unless it is said below, a deep level stays put while those edges move, so its depth changes by that edge's shift.", "The defect is neutral at every Fermi level, with no level in the gap.", "At a charge of 0, it has 6 Se at 2.91 to 2.94 Å, where As had 6 Se at 2.56 to 2.89 Å, and lies 0.3 Å off the site.", "These energies put the crystal 49 meV per atom above its competing phases of other formulas, so it is taken as level with them, which narrows the chemical potentials' range or fixes them.", "The remaining notes are on the crystal's structure and ground state.", "At its size, the gap in r²SCAN+rVV10 is typically 20 to 40% too narrow, by our tests, and can be under half the real one."]}, "run_times": {"this_property": ["Our DFT code, r²SCAN single point, 2 runs (13 atoms): 17 s (5×5×5 k-mesh) and 18 s (3×3×3 k-mesh) on 4 vCPUs (Intel Xeon Platinum 8259CL).", "Our DFT code, r²SCAN single point with band energies, 2 runs (13 atoms, 4×4×4 k-mesh): 17 s (bands at 21 k-points) and 30 s (bands at 34 k-points) on 4 vCPUs.", "Our DFT code, HSE06 single point (13 atoms, 4×4×4 k-mesh): 64 s on 16 vCPUs (AMD EPYC).", "Our DFT code, r²SCAN single point with band energies (13 atoms, 4×4×4 k-mesh, bands at 4 k-points): 14 s on 4 vCPUs (AMD EPYC).", "Our DFT code, r²SCAN DFPT Γ-point phonons, permittivity and Born charges with their ground state (13 atoms, 4×4×4 k-mesh, 6×6×6 k-mesh for the density and further k-points of its own for the field's response): 80 s on 16 vCPUs (AMD EPYC).", "pydefect, finite-size charge corrections, 15 runs: 2 to 4 s each on 4 vCPUs (AMD EPYC), summing to 37 s.", "Its runs, timed or not, include those on the perfect crystal, and any on an element, but not those behind its hull of competing phases."]}}